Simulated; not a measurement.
{"formula": "EuPO4", "space_group": "P2_1/c", "property": "the elastic constants, and the bulk, shear and Young's moduli", "method": {"name": "small strains, starting from the crystal as relaxed in r²SCAN+D3", "program": "our DFT code", "run_in": "r²SCAN+D3", "as_run": ["Our DFT code strained the relaxed crystal, in r²SCAN+D3."], "in_general": "The cell is strained slightly along each independent direction, its atoms are relaxed, and the elastic constants are read from the stresses, in the ground state's own method and magnetic order. The moduli are Hill's means for a dense polycrystal at 0 K. They say how a perfect crystal gives at first, and nothing of when it yields or breaks. Our DFT code, VASP or ABINIT gives the forces and stresses, and our own scripts fit the constants to them. Outside our DFT code they also relax the atoms, and they correct VASP's stress for its cutoff."}, "notes": ["Our DFT code strained the relaxed crystal, in r²SCAN+D3."], "values": {"bulk_modulus_in_GPa": 122, "shear_modulus_in_GPa": 62, "Young's_modulus_in_GPa": 159}, "structure": {"cell": {"a": 6.345, "b": 6.883, "c": 8.032, "beta": 126.5}, "sites": [["Eu", "4e", 0.1817, 0.1587, 0.2778], ["P", "4e", 0.311, 0.6633, 0.1972], ["O", "4e", 0.1197, 0.663, 0.617], ["O", "4e", 0.19, 0.5054, 0.2513], ["O", "4e", 0.3386, 0.6043, 0.0266], ["O", "4e", 0.4067, 0.2131, 0.1211]], "relaxed_in": "r²SCAN+D3", "starting_structure": "a measured one from the Crystallography Open Database"}, "notes_on_the_results": {"notes": ["Elastic constants in GPa (atoms relaxed under strains of about 1%, x along a and y in the plane of a and b): C₁₁ = 254, C₁₂ = 65.5, C₁₃ = 70.7, C₂₂ = 234, C₂₃ = 71.5, C₃₃ = 204, C₄₄ = 55.5, C₅₅ = 53.5, C₆₆ = 53.3, C₁₅ = 1.9, C₂₅ = −15.7, C₃₅ = −16.9, C₄₆ = −14.1.", "A polycrystal, by Hill's mean: bulk modulus 122 GPa, shear modulus 62.0 GPa, Young's modulus 159 GPa, Poisson's ratio 0.28."]}, "run_times": {"this_calculation": ["Our DFT code, r²SCAN+D3 relaxation in a fixed cell for the elastic constants, 9 runs (24 atoms, 8×8×8 k-mesh, spin-polarised): from 7.8 min (1 step) to 43 min (6 steps) on 16 vCPUs, summing to 3.2 h.", "Our DFT code, r²SCAN+D3 relaxation in a fixed cell for the elastic constants, with its SCF unconverged, 2 runs (24 atoms, 8×8×8 k-mesh, spin-polarised): 11 to 17 min each on 16 vCPUs.", "Together these used 58 vCPU-hours."]}}